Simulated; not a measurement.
{"what": "the O 1s XPS line at a defect", "defect": "a vacancy of O", "place": "4.4 Å from the electrode's outer plane at interface 2, in the monoclinic HfO₂", "stack": "monoclinic HfO₂(010) between TiN(001) electrodes with 7.5 more O per nm²", "series": ["XPS lines: A vacancy of O (3-fold in the interior), in a stack of monoclinic HfO₂(010) between TiN(001) electrodes with 7.5 more O per nm², by its depth"], "model": "The clean cell has 304 atoms and an area of 107 Å², with sides of 10.6 and 10.7 Å. It repeats the electrode and the oxide with no vacuum, so it's a shorted capacitor with two interfaces, whose outer planes of metal are 21.9 Å apart. The electrode is 5 atomic planes of rock-salt TiN(001). It's strained by +2.5% and −3.0% in the plane, to fit the oxide, which has r²SCAN's lattice. The oxide has 8 O atoms beyond its formula for each interface. From interface 1 to 2, its planes of 8 cations have 16, 16, 16, 16, 16, 16, 16 and 16 O atoms before, between and after them. The learned potential PET-MAD annealed its faces from 2200 K, with springs that kept the electrode whole and the layers from mixing. r²SCAN took the lowest of 3 such stacks, tried 14 local disturbances on it (none of the last round lowered it by over 0.06 eV), and relaxed its atoms and period. It is one model, and a real interface has many structures.", "method": "XPS binding energies by ΔSCF in VASP 6.6.1, with plane waves to 420 eV and PAW potentials, in the meta-GGA r²SCAN, the meta-GGA LAK and the GGA PBEsol, each self-consistent. A binding energy is the total energy with one core electron taken from one atom, less the ground state's, with the atoms held. The valence electrons relax about the hole. The hole is spherical and has no spin, and the other core electrons are frozen, so there are no multiplets, spin–orbit splittings, satellites or widths. The structures were relaxed beforehand in our DFT code's r²SCAN. The runs have the one k-point (¼, ¼, 0), 0.2 eV of Gaussian smearing and no spin. The electron goes to the Fermi level, so the cell stays neutral. The hole's periodic images are removed by this study's own model of a Gaussian charge between grounded plates, with the oxide's calculated optical permittivity. The metal's electrons screen the hole, partly on its own atom, whose gain is counted in the bands within about 1 eV of the Fermi level. Holes are made only in the metal and within about 5.5 Å of it, since in so small a cell a further one and its images can pull the oxide's conduction band down to the Fermi level. The defect has the lowest form that a search found near its site, from starts that were built by rule or proposed by learned potentials. It's named as it was built, and its bonds show what it became. Only a few of the added and near atoms have a hole. Most near ones were picked for a bond to an added atom or for the largest change of their potential in our DFT code, so they aren't typical. The Fermi level sets its charge. Its own images are removed by that model too, with the static permittivity and a charge that is fitted to the far atoms' levels. The PAW files are Hf_sv_GW, N, O and Ti_sv. Where mixing didn't settle, a run went on by direct minimisation, and any error from FEXCP is that first try's.", "known_errors": "Against measurements, this study's HSE06 values (r²SCAN's at metals) were off on average by 0.32 eV (28.4%) in 55 shifts of atoms at interfaces or defects (with the right sign in 50 of the 51 of 0.3 eV or more), 0.33 eV (12.1%) in 16 shifts between layers (with the right sign in 16 of the 16 of 0.3 eV or more) and 0.42 eV (42% of a typical shift of 1 eV) in 38 lines counted from another element's or from a metal's Fermi level. Our marks are 25% with nine right signs in ten for each of the first two groups, and 0.5 eV for the third. By those, the first misses. Without GeO₂'s values, whose miss led us to change Ge's PAW file, the first group was 0.29 eV (26.6%) off, and the first misses. 49 more measured values have no calculated one. A measured peak's assignment to a bonding is itself often inferred, and some were measured on another shell, as Ga's and Ge's 3d. Of the shifts in the first two groups, O's 12 were 0.50 eV (32.1%) off. As a test of the frozen core, HSE06's shifts between gas molecules were set against all-electron ΔSCF in PySCF: O 1s was, on average over 15 shifts, 0.02 eV (1%) off. The oxide's binding energies include this model's interface dipole, and are probably too high: against 18 measurements, such stacks' barriers for electrons in our DFT code's HSE06 were 0.8 eV off on average (25%) with oxidised interfaces and 1.3 eV (42%) with stoichiometric ones, mostly too low. In r²SCAN, in two stacks on Ru, a 4 × 4 mesh of k-points lowered the metal's line by 0.12 to 0.13 eV, which can be most of a metal atom's shift, and six of the oxide's by up to 0.06 eV (6% of a shift of 1 eV). In four stacks, twice the area moved eight of the oxide's lines by −0.07 to +0.12 eV. It raised most those whose hole draws part of an electron into the oxide, as happens where the barrier is low. ", "conventions": "A shift is positive where the binding energy is higher, and counts from a layer's mean line in the clean stack: O 1s from that of the monoclinic HfO₂(010). A mean line is that of the layer's regular inner atoms, with their mean initial state and the mean screening of up to three of them. In the oxide they are those 3 to 5.5 Å from the metal, which screens them more than it would a thick film, and so unevenly that this zero is uncertain by a few tenths of an eV. A shift's initial-state part is that of the core's Kohn–Sham level in the ground state, and its final-state part is the rest, which comes from how the hole is screened. Each binding energy is calculated as a difference from the same line in a gas, and put on an absolute scale by the measured O 1s at 539.9 eV in H₂O (as given in Huang, J. Chem. Theory Comput., 20, 7990, 2024). A shift uses no measured value. Bader charges are our DFT code's, in r²SCAN, without the hole. Atoms keep their numbers in the clean stack. A depth counts from the plane that divides two layers, which an interface's own atoms can lie on either side of. Added atoms follow the last. A change is an atom's binding energy with the defect, less its own in the clean stack. Places in Å count from the defect's centre, with z across the layers.", "mean_lines_of_the_clean_stack": [{"line": "O 1s", "layer": "monoclinic HfO₂(010)", "inner_atoms": 32, "of_which_a_hole_counts_in_the_mean": 3, "shift_eV": "the zero", "O 1s binding energy from the Fermi level, eV": {"r²SCAN": 530.64, "LAK": 530.63, "PBEsol": 530.7}, "standard_deviation_of_their_initial_state_shifts_in_PBEsol_eV": 0.21, "part of the line that is screening by the other layers, in the continuum model, eV": -0.27}], "the_same_atoms_in_the_clean_stack": [{"atom": "O263", "place": "4.5 Å into the monoclinic HfO₂(010) from the electrode's outer plane at interface 2", "bonds_angstrom": {"Hf279": 2.108, "Hf251": 2.116, "Hf253": 2.305, "Hf273": 2.321}, "bader_charge": -1.39, "O 1s shift, eV": {"r²SCAN": 0.11, "LAK": 0.11, "PBEsol": 0.11}, "parts_of_PBEsol's_shift_eV": {"initial_state": 0.13, "final_state": -0.02}, "O 1s binding energy from the Fermi level, eV": {"r²SCAN": 530.75, "LAK": 530.74, "PBEsol": 530.81}, "its_gain_of_electrons_with_the_hole_in_r²SCAN": 0.0}], "with_the_defect": [{"place": "4.4 Å into the monoclinic HfO₂(010) from the electrode's outer plane at interface 2", "atoms_with_a_hole": [{"atom": "O263", "which": "2.0 Å from the defect's centre", "place": "4.5 Å into the monoclinic HfO₂(010) from the electrode's outer plane at interface 2", "bonds_angstrom": {"Hf253": 2.13, "Hf273": 2.238, "Hf279": 2.263, "Hf251": 2.37}, "bader_charge": -1.42, "O 1s shift, eV": {"r²SCAN": 0.85, "LAK": 0.88, "PBEsol": 0.76}, "parts_of_PBEsol's_shift_eV": {"initial_state": 0.87, "final_state": -0.11}, "O 1s binding energy from the Fermi level, eV": {"r²SCAN": 531.49, "LAK": 531.51, "PBEsol": 531.46}, "its_gain_of_electrons_with_the_hole_in_r²SCAN": 0.0, "change_eV": {"r²SCAN": 0.74, "LAK": 0.77, "PBEsol": 0.65}, "parts_of_PBEsol's_change_eV": {"initial_state": 0.74, "final_state": -0.09}}], "near_atoms_angstrom": {"O263": [-0.2, -2.0, -0.08], "O281": [-0.51, 0.56, 1.93], "Hf253": [1.28, -1.15, -1.35], "Hf277": [1.3, 1.24, 1.45], "Hf273": [-1.62, -1.0, 1.33], "O257": [2.46, 0.16, -0.09], "O258": [-2.52, 0.11, -0.24], "O245": [1.23, 0.66, -2.21], "O261": [-1.02, 2.61, -0.23], "O265": [1.67, 2.67, -0.06], "O304": [0.0, -1.96, 2.55], "O300": [2.07, -0.34, 2.48], "Hf250": [-2.3, 1.69, -1.58], "O233": [-1.36, 0.59, -2.99], "O241": [-0.07, -2.03, -2.66], "O268": [2.42, -2.4, -0.18], "Hf279": [1.13, -3.18, 1.32]}, "PBEsol's initial-state changes of the near atoms' lines, with no hole, eV": {"O263 1s": 0.74, "O281 1s": 0.2, "Hf253 4f": 0.51, "Hf277 4f": 0.15, "Hf273 4f": -0.03, "O257 1s": 0.57, "O258 1s": 0.11, "O245 1s": 0.4, "O261 1s": 0.16, "O265 1s": 0.31, "O304 1s": 0.16, "O300 1s": 0.14, "Hf250 4f": 0.02, "O233 1s": 0.12, "O241 1s": 0.26, "O268 1s": 0.19, "Hf279 4f": 0.33}}], "median minutes for one hole on 32 CPUs, with each functional starting from the last one's orbitals": {"PBEsol": 11.2, "r²SCAN": 8.2, "LAK": 10.2}, "run_times": ["single points of the ground state in VASP, in PBEsol, then r²SCAN, then LAK, 2 runs (303 to 304 atoms): 1,894 to 3,505 s each on 32 vCPUs (AMD EPYC).", "single points with a core hole in VASP, in PBEsol, then r²SCAN, then LAK, 5 runs (303 to 304 atoms): 1,310 to 2,855 s each on 32 vCPUs (AMD EPYC, Intel Xeon)."]}